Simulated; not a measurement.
{"formula": "Tl4CdF6", "space_group": "R-3c", "property": "electric field gradients and quadrupole couplings", "method": {"name": "r²SCAN", "program": "dft", "known_error": "In our tests on 74 crystals, 83 quadrupole couplings of various elements lay typically 10% from the measured ones, and within 25% four times in five, though small ones can be far off."}, "notes": ["The gradients are for atoms at rest. Vzz is the tensor's principal value of largest size. A site's number counts its element's sites in the structure's order.", "Spin–orbit coupling is left out, which can move the gradients at and beside Tl. In our tests it moved some heavy elements' by next to nothing, and Bi's in Bi₂Se₃ by over half.", "We haven't compared a gradient at Tl1 and Tl2 with measurement, so the known error doesn't cover it.", "The remaining notes are on the crystal's structure and ground state.", "Without spin–orbit coupling, the gap in r²SCAN of a halide of Tl or Pb is typically about 10% too narrow.", "With spin–orbit coupling a gap in r²SCAN is usually too narrow, so it needn't be nearer the real one than the gap without."], "structure": {"cell": {"a": 10.587, "c": 13.289}, "sites": [["Tl", "6a", 0, 0, 0.25], ["Tl", "18e", 0.3579, 0, 0.25], ["Cd", "6b", 0, 0, 0], ["F", "36f", 0.0258, 0.1841, 0.4021]], "relaxed_in": "r²SCAN", "starting_structure": "a calculated one from the Alexandria database"}, "values": {"sites": {"Tl1": {"Vzz_1e21_V_per_m2": -13.9, "asymmetry": 0.0}, "Tl2": {"Vzz_1e21_V_per_m2": -5.36, "asymmetry": 0.26}, "Cd": {"Vzz_1e21_V_per_m2": 0.186, "asymmetry": 0.0, "Vzz_axis": "along c"}, "F": {"Vzz_1e21_V_per_m2": 3.85, "asymmetry": 0.25}}}, "ground_state": {"method": "r²SCAN", "program": "dft", "energy_above_hull_meV_per_atom": 42, "magnetic_order": "none"}, "run_times": {"this_property": ["r²SCAN single point with electric field gradients (22 atoms, 108 k-points): 21 s on 4 vCPUs (Intel Xeon)."]}}